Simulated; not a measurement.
{"formula": "KCuZrSe3", "space_group": "Cmcm", "property": "point defect", "of": {"defect": "N on Se's site", "site": ["Se", "8f", 0, 0.3765, 0.5541]}, "method": {"name": "DD-RSH-CAM supercell at one k-point, with the atoms held where r²SCAN left them after a search in PBEsol, and corrected for its size", "program": "VASP 6.6.1, with our DFT code for the band gap and the permittivities, and pydefect 0.10.1 for the correction", "known_error": "Four deep acceptors' levels were 0.4 to 1.2 eV deeper than measured."}, "notes": ["Only the nearest neighbours are listed, so longer bonds may be left out.", "A shallow level's depth isn't the hybrid's own, since the model takes its mass and permittivity from the study in r²SCAN.", "The remaining notes are on the crystal's structure and ground state.", "r²SCAN puts Cu's and Ag's filled d levels too high, so such a compound's gap is typically 0.6 to 1.1 eV too narrow, and can close."], "caution": "Some of these results are doubtful; see the notes after them.", "values": {"host_band_gap_eV": 1.26, "stable_charges": [0, -1], "transition_levels": [{"charges": "0/-1", "above_valence_band_eV": 0.0, "below_conduction_band_eV": 1.26, "kind": "shallow acceptor"}]}, "structure": {"cell": {"a": 3.898, "b": 14.682, "c": 10.206}, "sites": [["K", "4c", 0, 0.2519, 0.25], ["Cu", "4c", 0, 0.5328, 0.25], ["Zr", "4a", 0, 0, 0], ["Se", "4c", 0, 0.9328, 0.25], ["Se", "8f", 0, 0.3765, 0.5541]], "relaxed_in": "r²SCAN", "starting_structure": "a calculated one from the Materials Project"}, "ground_state": {"method": "r²SCAN", "program": "our DFT code", "energy_above_hull_meV_per_atom": 0, "magnetic_order": "none"}, "notes_on_the_results": {"notes": ["Those differ slightly, which adds to the error of any difference between the runs, and can by itself fail a check.", "Charges from +1 to −1 were calculated, in a supercell of 60 atoms whose images lie 10.2 Å apart. There, at one mean-value k-point, away from Γ, VASP relaxed nine defect structures with PBEsol, and then, with r²SCAN, the best at each charge that the defect held. A relaxation stops, often at its first step in the second functional, once it is predicted to gain under 4 meV more in the first or 8 meV in the second, and that gain is counted. One that runs out of steps may have up to 50 meV left. The size correction (after Kumagai and Oba) uses a static permittivity of 8 to 137 by axis, from our DFT code's perturbation theory with r²SCAN. That functional gives this crystal a direct gap of only 0.51 eV, so the permittivity is a rough one, from a coarse k-mesh that avoids the points of high symmetry. Of two sites it is on the one that is lowest at a charge of −1, by 0.51 eV in PBEsol. Its other charges were started only there, and on another site its levels may differ.", "VASP then ran DD-RSH-CAM on two of the defect's structures and on the perfect cell, with the atoms held. Those are the states that were stable in r²SCAN or might become so, and the hybrid hasn't tested any other charge. The valence-band top is the perfect cell's highest level, moved by r²SCAN's step from its k-point to the true top, and the gap of 1.3 eV is DD-RSH-CAM's by our DFT code. DD-RSH-CAM's share of exact exchange falls from 100% at short range to 11% at long range, which is the inverse of the crystal's electronic permittivity, and is half way between at 0.4 Å. Where a band edge is made of d levels whose shell isn't full, DD-RSH-CAM's gap can be far too wide: by 1 to 3 eV in the monoxides from MnO to NiO (Liu et al., 2020, J. Phys.: Condens. Matter 32, 015502). In our tests it is 0.7 eV too wide in TiO₂, whose shell is empty, and in LiCoO₂, whose cobalt has no moment, it is 6.5 eV where HSE06 gives 4.2. In our tests DD-RSH-CAM gives Cu₂O its measured gap, but makes those of CuCl, CuBr and CuI 0.5 to 0.8 eV too wide.", "As the Fermi level rises through the gap, the defect's charge goes from 0 to −1. (0/−1) is shallow: no deeper state of its hole was found, and a hydrogen-like model with a calculated band mass of 0.44 free-electron masses binds it by under 0.01 eV. No positive state was found to be stable in the gap.", "Counting from the valence-band top, the study from r²SCAN's energies, in HSE06's gap of 1.0 eV, has (0/−1) shallow, under 0.01 eV from the valence-band top by a hydrogen-like model.", "At a charge of −1, it has 2 Zr at 2.00 Å and 1 Cu at 2.02 Å, where Se had 1 Cu at 2.40 Å, 2 Zr at 2.72 Å and 2 K at 3.37 Å (of which 2 K are now 3.69 Å away), and lies 0.7 Å off the site.", "In DD-RSH-CAM some of the charge is in a band at a charge of 0, so that state is left out.", "At a charge of −1, DD-RSH-CAM leaves a force of 0.8 eV/Å, net of any in the perfect cell, on an atom, so that state might gain up to some tenths of an eV by relaxing.", "These further numbers aren't settled. A state at a charge of 0 isn't counted, since some of the charge is in a band. If it is counted, then by DD-RSH-CAM's own states, at 0 and −1, (0/−1) lies 0.04 eV above the valence-band top. The energy of so spread a hole depends on the cell. At its one k-point, the perfect crystal's highest filled level lies 0.15 eV below the valence-band top, and the hole gains up to 0.18 eV by exchange with itself."]}, "run_times": {"this_property": ["Our DFT code, r²SCAN DFPT permittivity and Born charges with their ground state (12 atoms, 144 k-points, further k-points of its own for the field's response): 4.6 min on 4 vCPUs (AMD EPYC 9R45).", "Our DFT code, RPA@r²SCAN dielectric matrix at one q-point with its ground state (12 atoms, 3 k-points, 1,218 empty bands, 150 eV screening cutoff): 19 s on 16 vCPUs (AMD EPYC).", "Our DFT code, DD-RSH-CAM single point (12 atoms, 81 k-points): 96 s on 16 vCPUs (AMD EPYC 9R45).", "Our DFT code, DD-RSH-CAM's screened stand-in single point with band energies (12 atoms, 81 k-points, bands at 3 k-points): 2.8 min on 16 vCPUs (AMD EPYC).", "Our DFT code, r²SCAN single point (12 atoms, 48 k-points): 15 s on 4 vCPUs (Intel Xeon Platinum 8488C).", "Our DFT code, HSE06 single point with band energies (12 atoms, 81 k-points, bands at 3 k-points): 5.0 min on 16 vCPUs (Intel Xeon).", "Our DFT code, r²SCAN single point with band energies (12 atoms, 81 k-points, bands at 4 k-points): 9 s on 4 vCPUs (AMD EPYC).", "Our DFT code, r²SCAN DFPT permittivity and Born charges with their ground state (12 atoms, 48 k-points): 2.6 min on 16 vCPUs (AMD EPYC).", "Our DFT code, r²SCAN DFPT Γ-point phonons with their ground state (12 atoms, 48 k-points): 41 min on 16 vCPUs (Intel Xeon).", "pydefect, finite-size charge corrections, 9 runs: 2 to 4 s each on 4 vCPUs, summing to 28 s.", "Its runs, timed or not, include those on the perfect crystal, and the semilocal search for the defect's structures."]}}